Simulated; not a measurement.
{"formula": "La10MgTi7O30", "space_group": "P3", "property": "spin–orbit splittings at the band edges", "method": {"name": "r²SCAN with spin–orbit coupling", "program": "dft", "known_error": "In our tests on 11 semiconductors with no atom heavier than tellurium, r²SCAN's split-off energies were typically 5% under the measured ones (in Carrier and Wei, arXiv:cond-mat/0403409), while its gaps are usually too narrow, and its spin splittings have had only one test against measurement (Sakano et al., arXiv:1205.3005)."}, "notes": ["The bands, and so the gap, were made self-consistent with spin–orbit coupling, with no atom moved.", "Coordinates of k are in the reciprocal axes of the conventional cell.", "The remaining notes are on the crystal's structure and ground state.", "The gap in r²SCAN is typically 20 to 30% too narrow, by our tests."], "caution": "Some of these results are doubtful; see the notes after them.", "structure": {"cell": {"a": 5.571, "c": 22.079}, "sites": [["La", "1a", 0, 0, 0], ["La", "1a", 0, 0, 0.1788], ["La", "1a", 0, 0, 0.4845], ["La", "1a", 0, 0, 0.6727], ["La", "1b", "1/3", "2/3", 0.0781], ["La", "1b", "1/3", "2/3", 0.3892], ["La", "1b", "1/3", "2/3", 0.5634], ["La", "1b", "1/3", "2/3", 0.8919], ["La", "1c", "2/3", "1/3", 0.2877], ["La", "1c", "2/3", "1/3", 0.7829], ["Mg", "1a", 0, 0, 0.3332], ["Ti", "1a", 0, 0, 0.8358], ["Ti", "1b", "1/3", "2/3", 0.234], ["Ti", "1b", "1/3", "2/3", 0.7298], ["Ti", "1c", "2/3", "1/3", 0.1246], ["Ti", "1c", "2/3", "1/3", 0.4386], ["Ti", "1c", "2/3", "1/3", 0.622], ["Ti", "1c", "2/3", "1/3", 0.9438], ["O", "3d", 0.0046, 0.5688, 0.9787], ["O", "3d", 0.0072, 0.4306, 0.4802], ["O", "3d", 0.1063, 0.3413, 0.2794], ["O", "3d", 0.1084, 0.7747, 0.7837], ["O", "3d", 0.3278, 0.095, 0.0852], ["O", "3d", 0.3292, 0.2307, 0.5876], ["O", "3d", 0.3346, 0.1097, 0.8808], ["O", "3d", 0.3456, 0.2387, 0.3835], ["O", "3d", 0.4374, 0.4387, 0.1801], ["O", "3d", 0.4438, 0.0019, 0.6864]], "relaxed_in": "r²SCAN", "starting_structure": "a calculated one from the Materials Project"}, "values": {"r²SCAN_gap_without_the_coupling_eV": 2.77, "r²SCAN_gap_with_the_coupling_eV": 2.76, "valence_top_at": "near k = (0.46, 0, 0.5)", "conduction_bottom_at": "Γ", "valence_spin_splitting_meV": 7, "valence_spin_splitting_coefficient_α_eV_Å": 0.06, "conduction_spin_splitting_meV": 0, "conduction_spin_splitting_coefficient_α_eV_Å": 0.07}, "ground_state": {"method": "r²SCAN", "program": "dft", "energy_above_hull_meV_per_atom": 16, "magnetic_order": "none"}, "notes_on_the_results": {"notes": ["Without the coupling, the conduction edge at Γ has three levels within 5.2 meV. With it, the second pair of levels there lies 5.4 meV higher than the first, and the third 29 meV higher. The closest fit to one threefold level has a split-off energy of 26 meV, with the reverse of the coupling's sign in p orbitals. That doesn't count as a value, since they may be unrelated f levels of La.", "Without the coupling, the valence edge isn't a threefold level that lies clear of the other bands, so it gets no split-off energy.", "Spins at the valence edge: the band's two branches lie 6.7 meV apart. The edge lies 0.054 Å⁻¹ from L, where time reversal makes them meet, and under 1 meV higher than the band there. Near L they part by 2αk, with a linear coefficient α of 0.06 eV Å along [3 1 0] and next to nothing across it. The spins keep mostly to one axis, roughly along [3 2 −1]. Their component along it makes up 96% of their squared length, with each direction of k weighted by its splitting squared. The points that are equivalent to it, or nearly, have other axes, and over them all the share is 73%. Rashba's pattern makes up 42% of the spins' squared length, with the same weights.", "Spins at the conduction edge: the band's two branches lie within 1 meV of each other. Near Γ they part by 2αk, with a linear coefficient α of 0.07 eV Å across [0 0 1] and next to nothing along it. The spins point towards the point or away from it, in a radial pattern. Their component along any one axis makes up at most 50% of their squared length, with each direction of k weighted by its splitting squared. Rashba's pattern makes up 2% of the spins' squared length, with the same weights."]}, "run_times": {"this_property": ["r²SCAN+SOC single point with band energies (48 atoms, 16 k-points, with a search for the band edges over many further k-points): 4.6 min on 16 vCPUs (Intel Xeon)."]}}